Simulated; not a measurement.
{"fragment": "Ti(C6H6)", "formula": "TiC6H6", "abbreviations": {"C6H6": "benzene, C6H6"}, "face": "C49-TiSi₂(021)", "about": "Part of a network of reactions for the thermal atomic layer deposition of TiSi2 on itself. The slab was cut from the crystal at rev-vdW-DF2's lattice (a = 3.537, b = 13.585, c = 3.572 Å), and is 8.6 Å thick, with its lowest 56% of atoms held and Si outermost. In rev-vdW-DF2 it had the lowest surface energy, by only 0.1%, of 34 endings of 9 low-index faces that aren't polar, each in its smallest cell, at chemical potentials midway between those of the film's equilibria with its two neighbouring solids. In rev-vdW-DF2's tests of this slab with Cl, CO and an adatom, a finer k-mesh than the energies' moved an energy of adsorption by up to 0.010 eV (0.7%), a wider cell (where the site was the same) by 0.01 eV (0.8%), and more held layers by 0.04 eV (3.3%), where the percentages are of those energies' mean size. By rev-vdW-DF2's static energies this ending would take up more Si even at the film's Si-poor limit, so a lone fragment here binds to a face that would probably be partly covered. The solid TiSi2 of a cycle's reactions is the usual form, against which this one's static energy is -0.015 eV an atom in rev-vdW-DF2. The film is taken to be this form of the crystal, though it may grow in another, or be amorphous.", "method": "Plane-wave PAW DFT. rev-vdW-DF2 made the structures and vibrations, from starts that learned potentials proposed, and r²SCAN+rVV10, optB88-vdW and RPBE are single points on those structures. optB88-vdW is close kin to rev-vdW-DF2, so their agreement shows little, and RPBE has no dispersion, so it binds large fragments too weakly. A star marks what is adsorbed. Each fragment is alone in its cell on a clean face, where a film that grows is crowded and rough. Energies are electronic, with no zero-point energy unless they say so. The slab is Ti30Si60, with its lowest 50 atoms held, in a cell of 1.36 nm² by 25 Å, with a dipole correction. Its k-mesh is 2×2 shifted for structures and 3×3 for energies, which are extrapolated from a Gaussian smearing of 0.2 eV. Each energy had a search for lower electronic states. rev-vdW-DF2's also tested for a magnet, and the other methods have spin only where it found one. Free molecules and solids were relaxed in rev-vdW-DF2 too, in cells and meshes of their own, and each method has one cutoff for them and the slab. Atoms count as bonded within 1.22 times the sum of their covalent radii plus 0.1 Å, and hollows of different stacking aren't told apart. Wavenumbers are with the slab held still, so by the reduced mass the stretch of a bond to one of its atoms is too low, by up to about half where that atom is much the lighter.", "search": "The learned potential PET-MAD relaxed 112 starts, which were made by docking it at random sites. It then tried 96 changes to the lowest. Another learned potential relaxed 144 more starts. DFT relaxed 1 of the proposed structures.", "known_errors": ["Against 9 binding energies of H, O and small molecules on Ru, Rh and Ir, derived from measurements, the mean absolute error was 0.33 eV (29% of the mean size) in rev-vdW-DF2, 0.49 (43%) in r²SCAN+rVV10, 0.33 (29%) in optB88-vdW and 0.29 (25%) in RPBE. In rev-vdW-DF2, all of them were too strong. RPBE's error is mostly that of NH₃ and two alkanes, which it binds too weakly or not at all. In rev-vdW-DF2, 7 differences between them of over 0.2 eV (0.61 on average) were 25% off, and 100% had the right sign. So rev-vdW-DF2 missed our pass mark (0.2 eV and 25%, with differences under 50% off and 85% right in sign). Trends between faces are barely tested. No measured case had a halogen, a precursor or a large ligand, or was on Mo or a compound.", "In all 26 whole reactions that were checked against tabulated enthalpies (of metal halides, carbonyls and RuO₄), all four methods put the way from the gaseous precursor to the film too far uphill, by a mean 1.6 to 1.9 eV a molecule (47% to 57% of the mean size). Their spread doesn't show this error, and how it's shared among the steps is unknown.", "A random 75 early fragments were searched again, about three times as hard and from another seed. In rev-vdW-DF2 that found a state over 0.1 eV lower (3% of a mean formation energy) in 6 of them, by at most 0.8 eV. The larger ones among them had had about 50 to 65 starts on PET-MAD, where later ones have 112."], "first_starts_that_became_something_else_on_PET-MAD": {"TiH(cyclo[CCHCHCHCHCH])*": 3, "Ti([CH]1[CH][CH]2[CH][CH]2[CH]1)*": 1, "Ti([CH]1[CH]2[CH]1[CH]1[CH][CH]21)*": 1, "Ti([CH]1[CH][CH]2[CH][CH][CH]12)*": 1}, "formation_energy_eV": {"reaction": "Ti(solid) + 6 CH4(g) → Ti(C6H6)* + 9 H2(g)", "rev-vdW-DF2": 3.71, "r²SCAN+rVV10": 4.34, "optB88-vdW": 3.7, "RPBE": 5.41, "range": "1.71 eV, 40% of their mean size (0.64 eV without RPBE)", "signs": "agree"}, "in_rev-vdW-DF2": {"bonded": "Ti to 4 Si and 2 Ti", "bonds_to_the_slab_Å": {"Ti1–Si(s)": [2.5, 2.51, 2.69, 3.0], "Ti1–Ti(s)": [2.94, 2.94]}, "own_bonds_Å": {"Ti1–C2": 2.39, "Ti1–C4": 2.4, "C2–C4": 1.41, "Ti1–C6": 2.35, "C4–C6": 1.42, "Ti1–C8": 2.41, "C6–C8": 1.43, "Ti1–C10": 2.43, "C8–C10": 1.4, "Ti1–C12": 2.38, "C2–C12": 1.42, "C10–C12": 1.42}, "bader_charge_e": 0.88, "bader_charges_e": {"Ti1": 1.15, "C2": -0.1, "C4": -0.09, "C6": -0.13, "C8": -0.1, "C10": -0.1, "C12": -0.14}, "work_function_eV": {"clean": 4.95, "with_it": 4.12}, "d_band_centre_of_the_bonded_atoms_when_clean_eV": 1.01, "largest_move_of_a_slab_atom_Å": 0.15, "wavenumbers_cm-1": "36 60 66 137 172 196 310 325 328 391 413 586 594 636 741 817 839 885 923 944 958 987 1003 1013 1125 1138 1144 1320 1356 1426 1442 1463 1511 3089 3093 3104 3108 3115 3124", "structure_Å": "Ti1 0.00 0.00 0.76; C2 0.67 -1.25 2.68; H3 1.23 -2.19 2.68; C4 -0.73 -1.27 2.66; H5 -1.26 -2.23 2.61; C6 -1.46 -0.06 2.59; H7 -2.55 -0.08 2.57; C8 -0.77 1.18 2.71; H9 -1.33 2.12 2.71; C10 0.62 1.19 2.78; H11 1.15 2.15 2.85; C12 1.37 -0.02 2.70; H13 2.45 0.00 2.71; Si(s) -0.27 -0.32 -1.90; Ti(s) 2.28 -0.16 -1.09; Ti(s) -0.47 2.23 -1.09; Si(s) 0.58 -2.19 -0.32; Si(s) -2.24 0.26 -0.33; Si(s) 1.91 2.20 0.02"}, "run_times": ["a search for a fragment's poses with the learned potential PET-MAD (103 atoms): 704 s on 16 vCPUs (AMD EPYC).", "relaxations with a learned potential, and not DFT (103 atoms): 15 s on one shared H100.", "rev-vdW-DF2 relaxation of a slab, 2 runs (90 to 103 atoms): 52 to 573 s each on 16 vCPUs (Intel Xeon).", "rev-vdW-DF2 single point on a slab, with a search for lower electronic states, 3 runs (90 to 103 atoms): 31 to 382 s each on 16 vCPUs (AMD EPYC, Intel Xeon).", "r²SCAN+rVV10 single point on a slab, with a search for lower electronic states, 2 runs (90 to 103 atoms): 119 to 419 s each on 16 vCPUs (AMD EPYC, Intel Xeon).", "optB88-vdW single point on a slab, with a search for lower electronic states, 2 runs (90 to 103 atoms): 33 to 67 s each on 16 vCPUs (AMD EPYC).", "RPBE single point on a slab, with a search for lower electronic states, 2 runs (90 to 103 atoms): 44 to 124 s each on 16 vCPUs (AMD EPYC, Intel Xeon).", "rev-vdW-DF2 force constants of an adsorbate by finite differences in the DFT code, 3 runs (103 atoms): 380 to 703 s each on 16 vCPUs (AMD EPYC, Intel Xeon)."]}